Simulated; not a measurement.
{"formula": "Cd2SeS", "space_group": "P-4m2", "property": "electronic permittivity and Born charges", "method": {"name": "HSE06 perturbation theory, with the ions held, on the structure from r²SCAN+rVV10", "program": "dft", "known_error": "In our tests of HSE06 on 19 crystals without moments, the electronic permittivity was typically 2% from the measured one, and at worst 35% too low."}, "notes": ["Those differ slightly, which adds to the error of any difference between the runs, and can by itself fail a check.", "The indices and the reflectance, at normal incidence, hold well below the gap and above the vibrations, and the polarisability is by Clausius and Mossotti's relation. A single permittivity is a mean over directions, and the single index and the reflectance follow from the mean electronic permittivity. The principal indices are listed lowest first, and the birefringence is their spread.", "Tensors have x along a and y in the plane of a and b, and a Born tensor is that of the atom at its site's listed position, with a row for each direction of the field.", "The structure's stability wasn't tested in HSE06.", "The remaining notes are on the crystal's structure and ground state.", "The gap in r²SCAN+rVV10 is typically 20 to 30% too narrow, by our tests."], "caution": "Some of these results are doubtful; see the notes after them.", "values": {"electronic_permittivity": 5.62, "refractive_index": 2.37, "principal_refractive_indices": [2.368, 2.371, 2.371], "birefringence": 0.003, "reflectance_below_the_gap": 0.165, "electronic_polarisability_Å3_per_formula_unit": 15.4, "electronic_permittivity_tensor": [[5.62, 0, 0], [0, 5.62, 0], [0, 0, 5.61]], "born_charges_e": [{"site": "Cd", "mean": 2.2, "tensor": [[2.2, 0, 0], [0, 2.21, 0], [0, 0, 2.21]]}, {"site": "Se", "mean": -2.08, "tensor": [[-2.06, 0, 0], [0, -2.06, 0], [0, 0, -2.13]]}, {"site": "S", "mean": -2.33, "tensor": [[-2.35, 0, 0], [0, -2.35, 0], [0, 0, -2.28]]}]}, "measured": ["Measured on Cd2SeS (alloy, P63mc): refractive index 2.35 (film, transmission)."], "structure": {"cell": {"a": 4.226, "c": 5.973}, "sites": [["Cd", "2g", 0, 0.5, 0.2621], ["Se", "1a", 0, 0, 0], ["S", "1c", 0.5, 0.5, 0.5]], "relaxed_in": "r²SCAN+rVV10", "starting_structure": "a calculated one from the Open Quantum Materials Database"}, "ground_state": {"method": "r²SCAN+rVV10", "program": "dft", "energy_above_hull_meV_per_atom": 7, "magnetic_order": "none"}, "notes_on_the_results": {"notes": ["The field's k-mesh was a little too coarse. So HSE06's response is corrected by two thirds of the change that r²SCAN shows from that mesh to a converged one, since HSE06's electronic permittivity changed by about that share in our tests. Uncorrected, the mean electronic permittivity is 5.47.", "Where the gap without exact exchange is narrow or closed, as it is here, HSE06's electronic permittivity can be far off."]}, "run_times": {"this_property": ["HSE06 single point (4 atoms, 72 k-points): 12 s on 16 vCPUs (AMD EPYC).", "HSE06 DFPT permittivity and Born charges with their ground state (4 atoms, 72 k-points): 2.6 min on 16 vCPUs (AMD EPYC).", "r²SCAN DFPT permittivity and Born charges with their ground state (4 atoms, 72 k-points): 31 s on 4 vCPUs (AMD EPYC).", "r²SCAN DFPT permittivity and Born charges with their ground state (4 atoms, 216 k-points, 1,000-point k-mesh for the density and further k-points of its own for the field's response): 80 s on 4 vCPUs (AMD EPYC).", "Together these used 53 vCPU-minutes."]}}